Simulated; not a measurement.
{"formula": "KAgRu2O8", "space_group": "C2/m", "property": "relaxed structure and formation energy", "method": {"name": "r²SCAN", "program": "dft", "known_error": "On oxides and halides in our tests, it missed measured formation enthalpies by 0.07 eV per atom and volumes by 1% on average. Its competing phases and elements may have used any of our builds. Put on one zero, their energies agreed within 0.13 meV per atom in nine of ten, but about one magnetic run in fifty ended in another state."}, "notes": ["The hull is built from a list of measured and predicted phases of these elements, in the same method. Most of those were relaxed by a learned potential and then loosely by DFT, which in a few left the potential's cell as it was.", "In our tests the cohesive energies of 22 transition metals missed by 0.4 eV per atom on average, and a compound carries its elements' errors in proportion.", "A label such as O1 counts that element's sites, in the structure's order.", "The formation energy is relative to bcc K, fcc Ag, hcp Ru and O₂ molecules.", "Our list of phases has no other structure of this formula, so none was compared.", "Without a U, r²SCAN can turn an insulating oxide or halide with moments into a metal.", "The calculation leaves out spin–orbit coupling, which is strong on Ru, and can change or remove the moments, and with them the order and any gap.", "r²SCAN can give a metal moments that are too large, or that the real one lacks, and can choose the wrong order."], "caution": "Some of these results are doubtful; see the notes after them.", "values": {"formation_energy_eV_per_atom": -0.92, "energy_above_hull_meV_per_atom": 32, "cohesive_energy_eV_per_atom": 4.17, "band_gap_eV": 0.0, "states_at_fermi_level_per_eV_per_atom": 0.19, "unenhanced_sommerfeld_coefficient_mJ_per_K2_per_mol_of_atoms": 0.45, "density_g_per_cm3": 4.26, "volume_Å3_per_atom": 15.5, "magnetic_order": "ferromagnetic", "kind_of_order_is_decided_in_this_method": false, "net_moment_μB_per_formula_unit": 2.0, "dimensions_of_bonding": 3, "is_polar": false, "nearest_neighbours_Å": {"Ru–O": 1.72, "Ag–O": 2.26, "K–O": 2.64}, "neighbours": {"K": "10 O (2 at 2.64, 4 at 2.95 and 4 at 3.17 Å)", "Ag": "6 O (4 at 2.26 and 2 at 2.68 Å) [AgO₆ octahedron, uneven bonds, angles 78 to 102°]", "Ru": "4 O (1 at 1.72, 1 at 1.73 and 2 at 1.74 Å) [RuO₄ tetrahedron, angles 106 to 115°]", "O1": "1 Ru at 1.73 Å and 1 K at 2.64 Å", "O2": "1 Ru at 1.72 Å, 1 Ag at 2.68 Å (Ru–O–Ag 113°) and 2 K at 3.17 Å", "O3": "1 Ru at 1.74 Å, 1 Ag at 2.26 Å (Ru–O–Ag 124°) and 1 K at 2.95 Å"}, "shortest_distances_of_other_pairs_Å": {"Ag–Ru": 3.54, "K–Ru": 3.62}, "lowest_mixture_of_other_formulas": [{"formula": "KRuO4", "space_group": "I4_1/a", "share_of_atoms": 0.5, "formation_energy_eV_per_atom": -1.226, "structure_is_from": "the Materials Project"}, {"formula": "Ag2Ru2O7", "space_group": "Fd-3m", "share_of_atoms": 0.458, "formation_energy_eV_per_atom": -0.737, "structure_is_by_analogy": true}, {"formula": "O2", "space_group": "C2/m", "share_of_atoms": 0.042, "formation_energy_eV_per_atom": -0.028, "structure_is_from": "the Materials Project"}], "energy_above_that_mixture_meV_per_atom": 32}, "structure": {"cell": {"a": 10.612, "b": 5.654, "c": 6.705, "beta": 112.4}, "sites": [["K", "2a", 0, 0, 0], ["Ag", "2d", 0, 0.5, 0.5], ["Ru", "4i", 0.213, 0, 0.6873], ["O", "4i", 0.1657, 0, 0.4102], ["O", "4i", 0.3879, 0, 0.7973], ["O", "8j", 0.1368, 0.2464, 0.7502]], "relaxed_in": "r²SCAN", "before_relaxation": {"source": "a calculated one from the Alexandria database", "space_group": "C2/m", "cell": {"a": 10.901, "b": 5.867, "c": 6.882, "beta": 112.42}, "sites": [["K", "2a", 0, 0, 0], ["Ag", "2d", 0, 0.5, 0.5], ["Ru", "4i", 0.2092, 0, 0.6797], ["O", "4i", 0.1586, 0, 0.405], ["O", "4i", 0.3825, 0, 0.783], ["O", "8j", 0.1374, 0.244, 0.7435]]}}, "notes_on_the_results": {"notes": ["DFT reaches this structure both by itself and after a learned potential has taken the relaxation's first steps. No distortion of lower symmetry was looked for, except any that an order of spins or orbitals brings, so the crystal may be unstable against one.", "The states at the Fermi level are averaged over about 0.1 eV. Its bands overlap so little that this average may be what gives it most of them, so they and the Sommerfeld coefficient are only rough.", "Through its 6 O, Ag shares corners with 6 Ru. Through its 4 O, Ru shares corners with 3 Ag. That count leaves out K.", "The magnetic order is undecided, since the lowest states are too close to rank with confidence.", "It has no gap, as the valence and conduction bands overlap, by at least 0.09 eV."]}, "run_times": {"relaxation_and_ground_state": ["The learned potential PET-MAD, first guess at the structure, which DFT may not use (12 atoms): 17 s on 4 vCPUs (AMD EPYC).", "r²SCAN single point, 3 runs (12 atoms): from 16 s (180 k-points, light settings) to 21 s (48 k-points, spin-polarised) on 4 vCPUs (Intel Xeon), summing to 55 s.", "r²SCAN single point, 16 runs (spin-polarised, light settings): from 7 s (12 atoms, 196 k-points) to 46 s (48 atoms, 50 k-points) on 16 vCPUs (Intel Xeon), summing to 4.6 min.", "r²SCAN relaxation, 7 runs (spin-polarised): from 15 s (12 atoms, 72 k-points, 7 steps) to 1.9 min (48 atoms, 120 k-points, 6 steps) on 16 vCPUs (Intel Xeon), summing to 4.2 min.", "r²SCAN single point with band energies, 4 runs (12 atoms, 480 k-points, spin-polarised): from 18 s (bands at 26 k-points) to 54 s (bands at 375 k-points) on 16 vCPUs (Intel Xeon), summing to 2.2 min.", "Together these used 3.0 vCPU-hours."]}}